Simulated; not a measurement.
{"formula": "Mg4Mn9O13", "space_group": "R3m", "property": "relaxed structure and formation energy", "method": {"name": "r²SCAN+U (U = 1.7 eV on Mn)", "program": "dft", "known_error": "On oxides and halides with a U in our tests, it missed measured formation enthalpies by 0.03 eV per atom and volumes by 1% on average. Its competing phases and elements may have used any of our builds. Put on one zero, their energies agreed within 0.13 meV per atom in nine of ten, but about one magnetic run in fifty ended in another state."}, "notes": ["A learned potential took the relaxation's first steps, and DFT finished it. No distortion of lower symmetry was looked for, except any that an order of spins or orbitals brings, so the crystal may be unstable against one.", "The hull is built from a list of measured and predicted phases of these elements, in the same method. Most of those were relaxed by a learned potential and then loosely by DFT, which in a few left the potential's cell as it was.", "The energies of the metals with a U, and of O₂, F₂ and Cl₂, each have a shift that is fitted to measured formation enthalpies.", "A label such as Mg1 counts that element's sites, in the structure's order.", "The formation energy is relative to hcp Mg, Mn's fitted energy and O₂'s fitted energy.", "Its gap is called direct or indirect in the zone of the magnetic cell, which is twice as large as the crystal's primitive cell and folds its bands.", "In our tests on oxides of divalent Mn or Ni, the gap in r²SCAN with a U was mostly too narrow, by up to 1.8 eV.", "r²SCAN+U can choose the wrong magnetic order, or give one to a crystal that really has none."], "caution": "Some of these results are doubtful; see the notes after them.", "values": {"formation_energy_eV_per_atom": -2.287, "energy_above_hull_meV_per_atom": 14, "band_gap_eV": 2.4, "gap_is_direct": false, "least_direct_gap_eV": 2.43, "density_g_per_cm3": 4.88, "volume_Å3_per_atom": 10.46, "magnetic_order": "antiferromagnetic", "kind_of_order_is_decided_in_this_method": true, "net_moment_μB_per_formula_unit": 0.0, "dimensions_of_bonding": 3, "is_polar": true, "nearest_neighbours_Å": {"Mg–O": 2.13, "Mn–O": 2.21}, "neighbours": {"Mg1, Mg2, Mg3 and Mg4": "6 O at 2.13 to 2.15 Å [MgO₆ octahedron]", "Mn1, Mn2, Mn3, Mn4, Mn5, Mn6, Mn7, Mn8 and Mn9": "6 O at 2.21 to 2.22 Å [MnO₆ octahedron]", "O1, O6, O7, O9, O10 and O11": "3 Mg at 2.13 Å and 3 Mn at 2.22 Å", "O2, O3, O4, O8, O12 and O13": "6 Mn at 2.21 Å", "O5": "6 Mg at 2.15 Å"}, "shortest_distances_of_other_pairs_Å": {"Mg–Mg": 2.99, "Mg–Mn": 3.07, "Mn–Mn": 3.08}, "lowest_mixture_of_other_formulas": [{"formula": "MnO", "space_group": "Fm-3m", "share_of_atoms": 0.692, "formation_energy_eV_per_atom": -1.97, "structure_is_from": "the Materials Project"}, {"formula": "MgO", "space_group": "Fm-3m", "share_of_atoms": 0.308, "formation_energy_eV_per_atom": -3.047, "structure_is_from": "the Materials Project"}], "energy_above_that_mixture_meV_per_atom": 14}, "structure": {"cell": {"a": 3.08, "c": 99.32}, "sites": [["Mg", "3a", 0, 0, 0], ["Mg", "3a", 0, 0, 0.0746], ["Mg", "3a", 0, 0, 0.1514], ["Mg", "3a", 0, 0, 0.6908], ["Mn", "3a", 0, 0, 0.2292], ["Mn", "3a", 0, 0, 0.3081], ["Mn", "3a", 0, 0, 0.3827], ["Mn", "3a", 0, 0, 0.4595], ["Mn", "3a", 0, 0, 0.5362], ["Mn", "3a", 0, 0, 0.6151], ["Mn", "3a", 0, 0, 0.7665], ["Mn", "3a", 0, 0, 0.8433], ["Mn", "3a", 0, 0, 0.9222], ["O", "3a", 0, 0, 0.036], ["O", "3a", 0, 0, 0.113], ["O", "3a", 0, 0, 0.1898], ["O", "3a", 0, 0, 0.2687], ["O", "3a", 0, 0, 0.3454], ["O", "3a", 0, 0, 0.4198], ["O", "3a", 0, 0, 0.4966], ["O", "3a", 0, 0, 0.5757], ["O", "3a", 0, 0, 0.6548], ["O", "3a", 0, 0, 0.7295], ["O", "3a", 0, 0, 0.8062], ["O", "3a", 0, 0, 0.8827], ["O", "3a", 0, 0, 0.9616]], "relaxed_in": "r²SCAN+U (U = 1.7 eV on Mn)", "before_relaxation": {"source": "a calculated one from the Materials Project", "space_group": "R3m", "cell": {"a": 3.138, "c": 100.285}, "sites": [["Mg", "3a", 0, 0, 0], ["Mg", "3a", 0, 0, 0.0755], ["Mg", "3a", 0, 0, 0.1527], ["Mg", "3a", 0, 0, 0.6911], ["Mn", "3a", 0, 0, 0.2297], ["Mn", "3a", 0, 0, 0.3081], ["Mn", "3a", 0, 0, 0.3833], ["Mn", "3a", 0, 0, 0.4609], ["Mn", "3a", 0, 0, 0.5371], ["Mn", "3a", 0, 0, 0.6151], ["Mn", "3a", 0, 0, 0.7677], ["Mn", "3a", 0, 0, 0.8444], ["Mn", "3a", 0, 0, 0.9223], ["O", "3a", 0, 0, 0.0365], ["O", "3a", 0, 0, 0.1143], ["O", "3a", 0, 0, 0.1907], ["O", "3a", 0, 0, 0.2687], ["O", "3a", 0, 0, 0.3455], ["O", "3a", 0, 0, 0.4209], ["O", "3a", 0, 0, 0.4978], ["O", "3a", 0, 0, 0.576], ["O", "3a", 0, 0, 0.6547], ["O", "3a", 0, 0, 0.7301], ["O", "3a", 0, 0, 0.8075], ["O", "3a", 0, 0, 0.8834], ["O", "3a", 0, 0, 0.9615]]}}, "notes_on_the_results": {"notes": ["Through their 6 O, Mg1 and Mg4 each share edges with 9 Mg and 3 Mn, and corners with 3 Mg (Mg–O–Mg 180°) and 3 Mn. Through their 6 O, Mg2 and Mg3 each share edges with 6 Mg and 6 Mn, and corners with 6 Mn. Through its 6 O, each Mn shares edges with 0 to 6 Mg and 6 to 12 Mn, and corners with 0 to 6 Mg and 0 to 6 Mn (Mn–O–Mn 180°).", "No other structure of this formula was found to lie lower.", "In its magnetic order, a distortion strains the crystal by up to 0.7% and shifts atoms by up to 0.06 Å, which is averaged out in the structure that is given.", "Occupations of the d shells' natural orbitals, out of 1 for each spin, with U = 1.7 eV on Mn: Mn1, majority 1.00 × 2, 0.99 × 3 and minority 0.10 × 2, 0.04 × 3; Mn2, majority 1.00 × 2, 0.99 × 3 and minority 0.10 × 2, 0.04 × 2, 0.03; Mn3, majority 1.00 × 4, 0.99 and minority 0.10 × 2, 0.04 × 2, 0.03; Mn4, majority 1.00 × 2, 0.99 × 3 and minority 0.10 × 2, 0.04 × 2, 0.03. Other sites are left out."]}, "run_times": {"relaxation_and_ground_state": ["The learned potential PET-OMat, first guess at the structure, which DFT may not use (26 atoms): 8 s on 4 vCPUs (Intel Xeon).", "r²SCAN+U single point, 26 runs (26 atoms, 64 k-points, spin-polarised): from 21 s (light settings) to 30 s on 4 vCPUs (AMD EPYC), summing to 10 min.", "r²SCAN+U single point, 33 runs (spin-polarised): from 15 s (26 atoms, 128 k-points, light settings) to 51 s (26 atoms, 392 k-points) on 16 vCPUs (AMD EPYC), summing to 15 min.", "r²SCAN+U relaxation, 2 runs (spin-polarised): 22 s (26 atoms, 100 k-points, 5 steps) and 88 s (52 atoms, 30 k-points, 7 steps) on 16 vCPUs (AMD EPYC).", "r²SCAN+U single point with band energies, 2 runs (52 atoms, 72 k-points, spin-polarised): 85 s (bands at 23 k-points) and 1.8 min (bands at 48 k-points) on 16 vCPUs (AMD EPYC).", "Together these used 6.0 vCPU-hours."]}}